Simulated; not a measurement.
{"formula": "P4S3", "space_group": "Pnma", "property": "relaxed structure and ground state", "method": {"name": "r²SCANh", "program": "dft", "in_general": "The crystal is relaxed with density functional theory in a plane-wave PAW code, using r²SCANh, a hybrid of r²SCAN with a tenth of exact exchange, with spin. DFT starts from a learned potential's guess (PET-MAD or PET-OMat) where that lies near the starting structure, and from the starting structure too where the guess goes far. A few collinear magnetic orders are tried wherever a moment survives, and the relaxation keeps the starting symmetry unless such an order lowers it. All this is at 0 K, for perfectly ordered crystals, without zero-point energy, spin–orbit coupling, a Hubbard U or long-range dispersion forces. Here r²SCAN relaxes each crystal first and searches its magnetic orders. r²SCANh then relaxes it again on a coarser k-mesh, and its energy is corrected to the usual mesh by the change that r²SCAN shows between the two. That leaves an error of about 2 meV per atom in an insulator, and up to 20 in a metal. Where both functionals give a crystal no moments and a gap of over 0.15 eV, and r²SCAN shows that the coarser mesh displaces its structure, that is corrected in the same way."}, "values": {"volume_Å3_per_atom": 27.09, "density_g_per_cm3": 1.93, "formation_energy_eV_per_atom": -0.175, "band_gap_eV": 3.53, "least_direct_gap_eV": 3.54, "magnetic_order": "none"}, "structure": {"cell": {"a": 10.718, "b": 9.837, "c": 14.39}, "sites": [["P", "4c", 0.0237, 0.25, 0.0099], ["P", "4c", 0.0749, 0.25, 0.2347], ["P", "4c", 0.2045, 0.25, 0.6811], ["P", "4c", 0.4687, 0.25, 0.9649], ["P", "8d", 0.0433, 0.1366, 0.7421], ["P", "8d", 0.2269, 0.1363, 0.1617], ["S", "4c", 0.1651, 0.25, 0.5385], ["S", "4c", 0.4291, 0.25, 0.3618], ["S", "8d", 0.0653, 0.5865, 0.3736], ["S", "8d", 0.1474, 0.0872, 0.0334]], "relaxed_in": "r²SCANh", "starting_structure": "a calculated one from the Materials Project", "before_relaxation": {"space_group": "Pnma", "cell": {"a": 10.702, "b": 9.864, "c": 14.258}, "sites": [["P", "4c", 0.0228, 0.25, 0.0097], ["P", "4c", 0.0797, 0.25, 0.2358], ["P", "4c", 0.208, 0.25, 0.6789], ["P", "4c", 0.4683, 0.25, 0.965], ["P", "8d", 0.048, 0.137, 0.7428], ["P", "8d", 0.2301, 0.1366, 0.16], ["S", "4c", 0.1651, 0.25, 0.5357], ["S", "4c", 0.4315, 0.25, 0.3595], ["S", "8d", 0.0634, 0.5868, 0.3724], ["S", "8d", 0.1475, 0.0875, 0.0318]]}}, "notes_on_the_results": {"notes": ["Relaxed P₄S₃: space group Pnma, 56 atoms in the primitive cell, 27.09 Å³ per atom, 1.93 g/cm³", "Neighbours: P1 and P4 have 3 S at 2.10 to 2.11 Å. P2, P3, P5 and P6 have 1 S at 2.09 Å and 2 P at 2.23 to 2.24 Å. S1, S2, S3 and S4 have 2 P at 2.09 to 2.11 Å (103° apart).", "The strongest bonds, judged by their lengths, form separate P₄S₃ groups, and the shortest contact between those is S–S at 3.72 Å.", "DFT ends in this structure both from the starting structure and from a learned potential's guess. Those two relaxations were in r²SCAN, from whose result r²SCANh went on.", "Formation energy: −0.175 eV per atom, from black P (space group Cmce; measured enthalpies usually start from red P or else from white P, which lies higher) and orthorhombic S₈ (space group Fddd).", "Magnetism: no moments.", "r²SCAN had relaxed the crystal to 27.03 Å³ per atom.", "Band gap (r²SCANh): 3.53 eV, indirect, from Γ to a point near k = (0, 0.22, 0). At their nearest, the two edges' k-points lie 0.14 Å⁻¹ apart. The least direct gap is 3.54 eV, at Γ. On this structure r²SCAN's gap is 2.90 eV, and its least direct gap is 2.91 eV. Here k is in the reciprocal axes of the conventional cell."]}, "run_times": {"this_calculation": ["The learned potential PET-MAD, first guess at the structure, which DFT may not use (56 atoms): 13 s on 4 vCPUs (Intel Xeon).", "r²SCAN single point, 3 runs (56 atoms): from 15 s (8 k-points, spin-polarised) to 30 s (36 k-points) on 16 vCPUs, summing to 65 s.", "r²SCAN single point (56 atoms, 4 k-points): 19 s on 4 vCPUs (AMD EPYC).", "r²SCAN relaxation, 4 runs (56 atoms): from 13 s (4 k-points, 5 steps) to 29 s (8 k-points, 9 steps) on 16 vCPUs (AMD EPYC), summing to 87 s.", "r²SCANh relaxation (56 atoms, 4 k-points, 6 steps): 2.4 min on 32 vCPUs (Intel Xeon).", "r²SCAN single point with band energies, 2 runs (56 atoms, 8 k-points): 23 s (bands at 11 k-points) and 42 s (bands at 33 k-points) on 16 vCPUs (Intel Xeon).", "r²SCANh single point with band energies (56 atoms, 4 k-points, bands at 1 k-point): 82 s on 32 vCPUs (Intel Xeon).", "Together these used 3.0 vCPU-hours."]}}